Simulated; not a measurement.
{"formula": "K3SmAs2S8", "space_group": "C2/c", "property": "relaxed structure and ground state", "method": {"name": "revPBE", "program": "our DFT code", "in_general": "The crystal is relaxed with density functional theory in our DFT code, a plane-wave PAW code, using revPBE, a GGA functional, with spin. DFT starts from a learned potential's guess (PET-MAD or PET-OMat) where that lies near the starting structure, and from the starting structure too where the guess goes far. A few collinear magnetic orders are tried wherever a moment survives, and the relaxation keeps the starting symmetry unless such an order lowers it. All this is at 0 K, for perfectly ordered crystals, without zero-point energy, spin–orbit coupling, a Hubbard U or long-range dispersion forces.", "caveats": ["Sm's empty 4f level may really lie below the conduction band, and narrow the gap.", "Holding 4f in the core can leave false steps in formation energy against La and Lu, which keep it in the valence. We haven't measured them in revPBE. A frozen 4f shell overstates the lanthanides' contraction. In our r²SCAN tests against measured cells, insulators' volumes were typically 2% too large with Pr or Nd and 1 to 2% too small with Dy to Tm, against 0.5% too large with Y, La or Lu.", "Our PAW files hold the 4f electrons of Sm in the core, as those of a trivalent ion, so its 4f moments and levels are left out unless a method treats that shell by name."]}, "notes": ["Sm is calculated as trivalent, with its 4f electrons held in the core, so their moment and levels are left out. Its PAW file is pslibrary's, regenerated by Quantum ESPRESSO 7.5's atomic code with an added f projector that was set by agreement with VASP."], "structure": {"cell": {"a": 10.813, "b": 20.111, "c": 9.405, "beta": 118.88}, "sites": [["K", "4a", 0, 0, 0], ["K", "4e", 0, 0.2509, 0.25], ["K", "4e", 0, 0.5008, 0.25], ["Sm", "4e", 0, 0.7436, 0.25], ["As", "8f", 0.2178, 0.3716, 0.0995], ["S", "8f", 0.0118, 0.3521, 0.5302], ["S", "8f", 0.1824, 0.1803, 0.6647], ["S", "8f", 0.2015, 0.1744, 0.0519], ["S", "8f", 0.2477, 0.0218, 0.8727]], "relaxed_in": "revPBE", "starting_structure": "a measured one from the Crystallography Open Database", "before_relaxation": {"space_group": "C2/c", "cell": {"a": 10.374, "b": 18.823, "c": 8.848, "beta": 117.01}, "sites": [["K", "4a", 0, 0, 0], ["K", "4e", 0, 0.2362, 0.25], ["K", "4e", 0, 0.495, 0.25], ["Sm", "4e", 0, 0.743, 0.25], ["As", "8f", 0.218, 0.3769, 0.104], ["S", "8f", 0.0129, 0.3562, 0.5177], ["S", "8f", 0.1835, 0.1768, 0.6524], ["S", "8f", 0.2008, 0.1718, 0.0593], ["S", "8f", 0.2461, 0.0115, 0.8716]]}}, "values": {"volume_Å3_per_atom": 31.98, "density_g_per_cm3": 2.5, "formation_energy_eV_per_atom": -0.886, "band_gap_eV": 1.82, "least_direct_gap_eV": 1.94, "magnetic_order_without_4f_moments": "none"}, "measured": ["Measured at 220 K: a = 10.374 Å, b = 18.823 Å, c = 8.848 Å and β = 117.01° (Wu et al., Inorganic Chemistry, 2006; COD 4332844). The relaxed volume is 16.3% larger. In the measured cell, the relaxed fractional coordinates put every atom within 0.28 Å of its measured place."], "notes_on_the_results": {"notes": ["Relaxed K₃SmAs₂S₈: space group C2/c, 28 atoms in the primitive cell, 31.98 Å³ per atom, 2.50 g/cm³", "Neighbours: K1 has 4 S (2 at 3.25 and 2 at 3.45 Å) [KS₄ square; 4 more S at 4.03 to 4.06 Å]. K2 has 8 S at 3.28 to 3.81 Å. K3 has 8 S at 3.30 to 3.95 Å [distorted KS₈ cube; 2 more S at 4.50 Å]. Sm has 8 S at 2.87 to 3.17 Å. As has 4 S (1 at 2.17, 2 at 2.20 and 1 at 2.21 Å) [AsS₄ tetrahedron, angles 105 to 113°]. S1 has 1 As at 2.21 Å, 1 Sm at 2.87 Å and 3 K (1 at 3.28, 1 at 3.65 and 1 at 3.95 Å). S2 has 1 As at 2.20 Å, 1 Sm at 2.90 Å and 2 K at 3.42 and 3.70 Å. S3 has 1 As at 2.20 Å, 2 Sm at 3.09 and 3.17 Å and 1 K at 3.81 Å. S4 has 1 As at 2.17 Å and 4 K at 3.25 to 3.47 Å. The shortest K–As distance is 3.93 Å.", "DFT ends in this structure both from the starting structure and from a learned potential's guess.", "Formation energy: −0.886 eV per atom, from bcc K (space group Im-3m), rhombohedral Sm (space group R-3m), grey As (space group R-3m) and orthorhombic S₈ (space group Fddd).", "Holding 4f in the core can leave false steps in formation energy against La and Lu, which keep it in the valence. We haven't measured them in revPBE. A frozen 4f shell overstates the lanthanides' contraction. In our r²SCAN tests against measured cells, insulators' volumes were typically 2% too large with Pr or Nd and 1 to 2% too small with Dy to Tm, against 0.5% too large with Y, La or Lu. Sm's empty 4f level may really lie below the conduction band, and narrow the gap.", "Magnetism: no moments survive from a start with parallel spins. Sm's 4f moment is left out, since its 4f electrons are held in the core.", "Band gap (revPBE): 1.82 eV, indirect, from the zone-boundary point k = (0, 1, 0) to Γ. The least direct gap is 1.94 eV, at Γ. Here k is in the reciprocal axes of the conventional cell."]}, "run_times": {"this_calculation": ["The learned potential PET-OMat, first guess at the structure, which DFT may not use (28 atoms): 13 s on 4 vCPUs (AMD EPYC).", "Our DFT code, revPBE single point, 2 runs (28 atoms, 16 k-points, spin-polarised): 63 to 73 s each on 4 vCPUs (AMD EPYC).", "Our DFT code, revPBE single point (28 atoms, 48 k-points): 11 s on 16 vCPUs (AMD EPYC).", "Our DFT code, revPBE relaxation, 2 runs (28 atoms): 43 s (16 k-points, 10 steps) and 54 s (12 k-points, 7 steps) on 16 vCPUs (AMD EPYC).", "Our DFT code, revPBE relaxation (28 atoms, 6 k-points, 2 steps): 21 s on 4 vCPUs (AMD EPYC).", "Our DFT code, revPBE single point with band energies, 2 runs (28 atoms, 16 k-points): 15 s (bands at 48 k-points) and 15 s (bands at 20 k-points) on 16 vCPUs.", "Together these used 48 vCPU-minutes."]}}